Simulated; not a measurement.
{"material": "amorphous SiO₂/largely crystalline HfO₂ with an oxide layer of 75% Mg and 25% W", "family": "dipole layers between amorphous silica and largely crystalline hafnia", "design": {"dopant": "Mg", "codopant": "W", "share": 25}, "added_cations_1e14_per_cm2": {"Mg": 5.44, "W": 1.81}, "method": "Learned potentials made this structure. NEP89 quenched the two films, and PET-MAD relaxed them, and then, with every mass set to 25 u, melted the middle of the stack at 5000 K, held it at 3200 K for 4.5 ps, cooled it to 1400 K in 9 ps and then to 100 K, and relaxed it. r²SCAN at 500 eV (PAW, Γ point, dipole correction) then relaxed it for up to 12 steps, towards 0.12 eV/Å. Atoms tagged 0 stayed where the potentials put them, and those tagged 2 moved as one body. The undoped stacks' and crystalline oxides' values were calculated beforehand in the DFT code, with the same PAW files. A threshold shift is the vacuum step of a blank, which is the same stack with a layer of HfO₂, less this stack's.", "check_against_measurements": "This method missed its check: for six elements, differences between mean shifts were 0.32 V off, where 0.25 was allowed and predicting no change gives 0.44. That supports a large change's direction, and not its size. The other quantities are unchecked. No measured shift was compared for W.", "limits": "There is no silicon channel, gate metal or fixed charge, and the layer was put at the interface by hand. The potentials have no explicit long-range electrostatics. PET-MAD's energies favour large dipoles more than r²SCAN's do, so it probably exaggerates differences between layers. The slab's free faces can set its gap. The melt's height is fixed by an assumed volume for each oxide, which the added thickness mostly repeats.", "note": "This is one small glass. Its step scatters from glass to glass by 0.6 to 1.2 V, depending on the layer, so only the mean of many is a prediction. A state's shares are as the DFT code divides it among the atoms, and another division would give other shares.", "zero_of_the_shifts": "The blank only adds HfO₂ to HfO₂, which should shift nothing, yet its vacuum step lies 0.26 ± 0.05 V from that of the stack with no layer, for an unknown cause. So the zero of these shifts is unsure by about that much, and those from the blank were mostly more negative than the measured ones. This layer's mean shift is negative from the blank and positive from the stack with no layer, so the calculation doesn't show which way it moves a threshold.", "threshold_shift_of_all_cells_V": {"mean": -0.252, "standard_error": 0.067, "cells": 127, "mean_from_the_stack_with_no_layer": 0.016}, "r2SCAN": {"vacuum_step_hafnia_less_silica_eV": -1.94, "slab_gap_eV": 1.897, "highest_filled_state_shares": {"O": 0.95, "Si": 0.04, "Hf": 0.0, "Mg": 0.01, "W": 0.0}, "lowest_empty_state_shares": {"O": 0.4, "Si": 0.0, "Hf": 0.05, "Mg": 0.01, "W": 0.54}, "threshold_shift_V": 0.322, "largest_force_left_eV_per_angstrom": 0.097, "dopants": {"Mg": {"effective_coordination_number": 3.61, "oxygen_bond_angstrom": 2.013, "share_of_its_oxygens_on_Si": 0.57, "share_of_its_oxygens_on_Hf": 0.57}, "W": {"effective_coordination_number": 4.83, "oxygen_bond_angstrom": 1.854, "share_of_its_oxygens_on_Si": 0.09, "share_of_its_oxygens_on_Hf": 0.82}}, "Si_O_Si_bridges": 40, "oxygens_on_one_Si": 16, "O_O_bonds": 0}, "structure_from_the_learned_potentials": {"cell_angstrom": [10.5, 10.5, 29.0], "elements": "O O O O Si O Si O O O O O Si O O Si Si Si O Si Si O O O Si O Si O O Si O O O Si O O O O O Si Si O O Si O O O O O Si Si O O O O O O Si Si O Si O O O Si Si O O Si O O Si O O Hf Hf O O O O O O O O O Hf Hf O Hf O Hf Hf Hf Hf O O Hf O Hf O O O O O O O O Hf Hf O Hf Hf Hf O O O Hf O O O O O O Hf O Hf O O O O O O Hf Hf O O O Hf O O O O Hf Hf O O Mg O W O O O Mg O O Mg W O Mg O O Mg O Mg", "tags": "10110000110111101011100100001110110111110001000101110100000011100101001011211212112221121211122221221211121222221122222121121111121221211112221211111111111111111111", "positions_angstrom": [[3.644, 7.871, 10.727], [8.443, 6.073, 7.93], [5.414, 7.567, 12.648], [4.834, 1.125, 9.956], [9.724, 2.888, 8.412], [2.887, 0.908, 8.116], [4.263, 3.494, 7.084], [10.034, 6.24, 5.92], [0.672, 8.525, 10.321], [9.285, 0.687, 12.043], [4.219, 4.968, 6.417], [7.422, 4.754, 9.938], [3.467, 1.814, 9.404], [4.177, 5.278, 10.61], [9.526, 6.442, 10.331], [7.697, 0.242, 5.942], [8.976, 2.632, 14.997], [8.454, 5.959, 6.297], [4.823, 3.326, 12.62], [0.486, 6.932, 10.753], [1.628, 6.11, 13.381], [3.634, 6.554, 8.279], [2.22, 6.694, 6.115], [9.399, 3.363, 11.845], [1.938, 1.7, 7.03], [7.77, 4.581, 5.707], [6.352, 8.117, 6.201], [4.83, 7.526, 6.057], [7.435, 7.516, 14.336], [6.147, 0.684, 10.773], [6.184, 0.241, 15.017], [3.028, 2.708, 6.328], [8.918, 8.851, 9.076], [8.747, 5.372, 9.363], [8.655, 2.882, 7.224], [9.322, 1.858, 9.614], [2.937, 7.004, 13.191], [2.065, 4.554, 12.972], [2.5, 2.269, 10.574], [8.856, 2.051, 11.159], [7.491, 9.409, 8.584], [9.236, 10.458, 5.498], [0.541, 7.594, 8.015], [10.225, 0.415, 13.344], [6.641, 9.567, 5.469], [3.904, 3.24, 8.676], [10.012, 4.357, 9.046], [6.791, 9.958, 9.943], [6.643, 8.289, 7.784], [3.408, 6.488, 9.883], [6.388, 6.622, 13.565], [1.292, 0.316, 12.939], [7.672, 0.173, 7.576], [3.616, 1.341, 13.973], [0.144, 10.117, 7.783], [0.609, 8.67, 5.614], [5.844, 3.1, 6.913], [0.024, 8.908, 8.863], [0.727, 7.261, 6.415], [7.322, 1.73, 5.389], [2.672, 0.022, 13.735], [9.706, 4.102, 15.05], [1.8, 6.051, 10.214], [1.306, 0.767, 5.858], [0.179, 10.134, 6.152], [3.9, 7.994, 12.342], [0.671, 2.4, 7.831], [7.693, 9.423, 16.658], [3.73, 6.478, 6.681], [7.495, 7.1, 5.655], [7.171, 1.986, 11.06], [7.357, 3.101, 6.296], [7.444, 3.527, 19.059], [9.792, 3.678, 17.89], [7.39, 7.172, 23.183], [5.531, 3.608, 19.454], [9.772, 9.625, 14.27], [8.538, 1.922, 23.61], [0.988, 6.196, 14.868], [8.864, 3.674, 21.798], [5.124, 3.159, 15.191], [4.24, 0.741, 17.131], [3.288, 5.419, 23.608], [0.89, 3.67, 21.605], [0.851, 8.922, 23.563], [0.524, 0.231, 19.339], [5.894, 1.924, 13.546], [8.54, 8.92, 23.611], [8.537, 2.017, 18.299], [6.139, 3.674, 21.598], [2.233, 1.124, 16.78], [3.35, 3.391, 14.148], [0.93, 7.024, 19.21], [7.391, 3.672, 23.184], [3.294, 8.926, 23.607], [6.098, 8.924, 23.552], [4.73, 8.924, 22.077], [7.005, 4.849, 16.672], [9.982, 8.923, 22.088], [3.293, 1.923, 23.606], [7.703, 7.064, 18.634], [3.61, 3.672, 21.79], [7.052, 5.464, 12.662], [0.558, 0.104, 17.259], [4.885, 5.424, 19.93], [3.614, 7.173, 21.798], [2.825, 7.323, 19.056], [4.73, 1.924, 22.077], [7.393, 0.171, 23.184], [0.849, 1.924, 23.565], [9.981, 1.924, 22.09], [2.143, 3.671, 23.187], [4.298, 0.122, 19.193], [10.434, 7.769, 17.437], [8.863, 7.176, 21.792], [6.093, 5.423, 23.555], [2.143, 7.172, 23.188], [6.14, 7.171, 21.596], [0.892, 7.175, 21.604], [8.938, 0.078, 18.799], [3.613, 0.175, 21.79], [5.416, 5.803, 14.631], [2.194, 10.078, 15.261], [2.148, 0.172, 23.189], [10.069, 2.014, 19.9], [4.761, 7.19, 18.996], [1.769, 2.205, 18.49], [5.243, 9.01, 17.58], [4.615, 1.926, 19.968], [0.846, 5.427, 23.556], [4.828, 6.358, 17.199], [8.536, 5.425, 23.607], [4.727, 5.422, 22.079], [1.114, 4.611, 16.088], [6.097, 1.925, 23.551], [10.351, 8.77, 19.809], [10.224, 5.499, 19.908], [0.701, 3.714, 19.318], [4.912, 8.946, 20.001], [8.866, 0.172, 21.798], [0.892, 0.172, 21.608], [6.141, 0.172, 21.598], [8.79, 8.59, 18.236], [9.977, 5.426, 22.083], [3.524, 9.453, 12.905], [8.418, 1.953, 16.356], [0.504, 9.131, 15.828], [6.562, 0.969, 18.155], [5.297, 4.856, 16.238], [10.084, 1.654, 14.369], [4.728, 3.742, 17.683], [7.689, 2.762, 13.981], [7.869, 9.283, 14.59], [5.864, 0.339, 12.33], [1.403, 5.21, 17.999], [2.556, 4.112, 11.008], [6.074, 10.389, 16.799], [2.45, 10.213, 19.013], [8.306, 5.187, 18.252], [0.484, 6.672, 12.368], [1.815, 2.686, 15.612], [5.979, 4.593, 11.184], [3.116, 4.793, 15.592], [8.709, 4.576, 13.107]]}, "structure_after_r2SCAN": {"cell_angstrom": [10.5, 10.5, 29.0], "elements": "O O O O Si O Si O O O O O Si O O Si Si Si O Si Si O O O Si O Si O O Si O O O Si O O O O O Si Si O O Si O O O O O Si Si O O O O O O Si Si O Si O O O Si Si O O Si O O Si O O Hf Hf O O O O O O O O O Hf Hf O Hf O Hf Hf Hf Hf O O Hf O Hf O O O O O O O O Hf Hf O Hf Hf Hf O O O Hf O O O O O O Hf O Hf O O O O O O Hf Hf O O O Hf O O O O Hf Hf O O Mg O W O O O Mg O O Mg W O Mg O O Mg O Mg", "tags": "10110000110111101011100100001110110111110001000101110100000011100101001011211212112221121211122221221211121222221122222121121111121221211112221211111111111111111111", "positions_angstrom": [[3.625, 7.903, 10.651], [8.443, 6.073, 7.93], [5.462, 7.62, 12.504], [4.85, 1.123, 9.904], [9.724, 2.888, 8.412], [2.887, 0.908, 8.116], [4.263, 3.494, 7.084], [10.034, 6.24, 5.92], [0.667, 8.548, 10.318], [9.242, 0.652, 11.968], [4.219, 4.968, 6.417], [7.433, 4.707, 9.916], [3.469, 1.807, 9.392], [4.124, 5.292, 10.588], [9.512, 6.431, 10.343], [7.697, 0.242, 5.942], [9.011, 2.634, 14.852], [8.454, 5.959, 6.297], [4.824, 3.332, 12.449], [0.469, 6.959, 10.73], [1.668, 6.15, 13.31], [3.634, 6.554, 8.279], [2.22, 6.694, 6.115], [9.46, 3.331, 11.778], [1.938, 1.7, 7.03], [7.77, 4.581, 5.707], [6.352, 8.117, 6.201], [4.83, 7.526, 6.057], [7.414, 7.496, 14.274], [6.138, 0.665, 10.737], [6.137, 0.326, 14.844], [3.028, 2.708, 6.328], [8.916, 8.842, 9.075], [8.744, 5.367, 9.354], [8.655, 2.882, 7.224], [9.285, 1.838, 9.574], [3.003, 7.004, 13.119], [2.039, 4.591, 12.871], [2.493, 2.254, 10.558], [8.846, 2.038, 11.119], [7.491, 9.409, 8.584], [9.236, 10.458, 5.498], [0.541, 7.594, 8.015], [10.217, 0.368, 13.234], [6.641, 9.567, 5.469], [3.904, 3.24, 8.676], [10.012, 4.357, 9.046], [6.796, 9.938, 9.943], [6.643, 8.289, 7.784], [3.377, 6.504, 9.86], [6.385, 6.638, 13.437], [1.264, 0.263, 12.774], [7.672, 0.173, 7.576], [3.562, 1.362, 13.792], [0.144, 10.117, 7.783], [0.609, 8.67, 5.614], [5.844, 3.1, 6.913], [0.024, 8.908, 8.863], [0.727, 7.261, 6.415], [7.322, 1.73, 5.389], [2.651, 0.028, 13.582], [9.752, 4.093, 14.898], [1.767, 6.071, 10.169], [1.306, 0.767, 5.858], [0.179, 10.134, 6.152], [3.93, 8.009, 12.252], [0.671, 2.4, 7.831], [7.631, 9.492, 16.468], [3.73, 6.478, 6.681], [7.495, 7.1, 5.655], [7.152, 1.974, 11.082], [7.357, 3.101, 6.296], [7.334, 3.624, 18.854], [9.69, 3.754, 17.731], [7.301, 7.244, 22.978], [5.434, 3.69, 19.262], [9.753, 9.579, 14.137], [8.449, 1.994, 23.406], [1.032, 6.258, 14.8], [8.775, 3.746, 21.593], [5.132, 3.175, 14.999], [4.179, 0.798, 16.928], [3.198, 5.49, 23.403], [0.801, 3.741, 21.4], [0.762, 8.994, 23.358], [0.451, 0.305, 19.131], [5.934, 1.975, 13.374], [8.45, 8.992, 23.406], [8.439, 2.094, 18.138], [6.049, 3.746, 21.393], [2.169, 1.104, 16.6], [3.356, 3.392, 13.979], [0.854, 7.077, 19.013], [7.301, 3.744, 22.979], [3.204, 8.998, 23.402], [6.008, 8.996, 23.347], [4.64, 8.996, 21.872], [6.975, 4.901, 16.422], [9.892, 8.995, 21.884], [3.203, 1.995, 23.402], [7.64, 7.14, 18.437], [3.52, 3.744, 21.585], [7.049, 5.471, 12.55], [0.51, 0.033, 17.08], [4.768, 5.504, 19.728], [3.525, 7.245, 21.593], [2.738, 7.417, 18.806], [4.64, 1.996, 21.872], [7.304, 0.243, 22.979], [0.759, 1.996, 23.36], [9.892, 1.995, 21.885], [2.054, 3.743, 22.983], [4.261, 0.194, 18.989], [10.356, 7.753, 17.257], [8.773, 7.247, 21.588], [6.004, 5.495, 23.35], [2.054, 7.244, 22.983], [6.051, 7.243, 21.391], [0.803, 7.247, 21.399], [8.87, 0.146, 18.597], [3.524, 0.247, 21.586], [5.327, 5.82, 14.41], [2.168, 10.068, 15.097], [2.058, 0.244, 22.984], [9.967, 2.078, 19.721], [4.673, 7.263, 18.775], [1.611, 2.234, 18.263], [5.182, 9.074, 17.396], [4.522, 2.004, 19.771], [0.756, 5.499, 23.351], [4.803, 6.403, 16.998], [8.446, 5.497, 23.402], [4.637, 5.494, 21.874], [1.132, 4.618, 15.94], [6.008, 1.997, 23.346], [10.286, 8.834, 19.608], [10.152, 5.562, 19.725], [0.61, 3.768, 19.134], [4.803, 9.002, 19.809], [8.776, 0.244, 21.593], [0.802, 0.243, 21.403], [6.051, 0.244, 21.393], [8.739, 8.649, 18.033], [9.888, 5.498, 21.878], [3.537, 9.461, 12.798], [8.408, 1.979, 16.202], [0.505, 9.042, 15.662], [6.486, 1.04, 17.981], [5.254, 4.898, 16.038], [10.098, 1.604, 14.267], [4.694, 3.788, 17.476], [7.73, 2.793, 13.841], [7.827, 9.292, 14.382], [5.839, 0.296, 12.276], [1.376, 5.226, 17.852], [2.478, 4.123, 10.883], [6.024, 10.457, 16.61], [2.406, 10.34, 18.808], [8.225, 5.259, 18.012], [0.517, 6.754, 12.34], [1.819, 2.696, 15.452], [5.927, 4.608, 11.091], [3.12, 4.792, 15.431], [8.688, 4.559, 12.98]]}, "run_times": ["melt and quench of 2 cells with the learned potential PET-MAD, 64 runs (164 atoms): 1,999 to 5,488 s each on 4 vCPUs (AMD EPYC, Intel Xeon).", "r²SCAN relaxation, 128 runs (164 atoms): 104 to 896 s each on 16 vCPUs (AMD EPYC, Intel Xeon).", "HSE06 single point, 4 runs (164 atoms): 408 to 715 s each on 16 vCPUs (AMD EPYC, Intel Xeon)."]}